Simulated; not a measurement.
{"formula": "Ge2SeS", "space_group": "P2_1/m", "property": "point defect", "of": {"defect": "Se vacancy"}, "method": {"name": "r²SCAN+rVV10 supercell at one k-point, searched from several starting structures in PBEsol, corrected for its size, and set against HSE06's band edges", "program": "VASP 6.6.1, with our DFT code for the band edges and the permittivity, and pydefect 0.10.1 for the correction", "known_error": "Seven anion vacancies' levels were 0.6 eV from measured ones on average; formation energies were 0.5 eV off for Schottky and Frenkel pairs, nearly all in halides, and a like calculation of neutral oxygen vacancies was 0.8 eV off."}, "notes": ["Charges from +2 to 0 were calculated, in a supercell of 48 atoms whose images lie 9.7 Å apart. There, at one mean-value k-point, away from Γ, VASP relaxed six defect structures with PBEsol, and then, with r²SCAN+rVV10, the best at each charge that the defect held. A relaxation stops, often at its first step in the second functional, once it is predicted to gain under 4 meV more in the first or 8 meV in the second, and that gain is counted. One that runs out of steps may have up to 50 meV left. The size correction (after Kumagai and Oba) uses a static permittivity of 17 to 22 by axis.", "The remaining notes are on the crystal's structure and ground state.", "The gap in r²SCAN+rVV10 is typically 20 to 30% too narrow, by our tests."], "caution": "Some of these results are doubtful; see the notes after them.", "values": {"stable_charges": null, "transition_levels": null, "formation_energy_with_fermi_level_at_valence_band_top_eV": null, "formation_energy_with_fermi_level_in_mid_gap_eV": null}, "structure": {"cell": {"a": 4.499, "b": 3.708, "c": 10.725, "beta": 90.54}, "sites": [["Ge", "2e", 0.1103, 0.25, 0.3669], ["Ge", "2e", 0.3631, 0.25, 0.8847], ["Se", "2e", 0.5082, 0.25, 0.6536], ["S", "2e", 0.9856, 0.25, 0.1462]], "relaxed_in": "r²SCAN+rVV10", "starting_structure": "an ordered model of a disordered alloy, made by putting other elements into a structure from the Materials Project or the Crystallography Open Database and relaxing it with the learned potential PET-OMat"}, "ground_state": {"method": "r²SCAN+rVV10", "program": "our DFT code", "energy_above_hull_meV_per_atom": 30, "magnetic_order": "none"}, "notes_on_the_results": {"notes": ["The band edges are HSE06's, by our DFT code, 1.5 eV apart. Aligned by the mean electrostatic potential, HSE06's valence-band top lies 0.16 eV below r²SCAN+rVV10's, and its conduction-band bottom 0.19 eV above r²SCAN+rVV10's, whose gap is 1.20 eV with the supercell's settings. Unless it is said below, a deep level stays put while those edges move, so its depth changes by that edge's shift.", "The defect's levels aren't settled, since at a charge of 0 the whole cell rearranged. Started from the same rearrangement, the perfect supercell gains nothing that matters in PBEsol, so the rearrangement is the defect's own, and reaches too far for this cell.", "The study goes on without counting those runs of the defect, so none of the numbers below is settled. That leaves no calculated state at a charge of 0, though one there may be stable. It may lie far lower, so any formation energy below may be far too high, and any charge beyond those that were calculated is a guess. As the Fermi level rises through the gap, the defect's charge goes from +2 to +1, then 0. (+2/+1) lies 0.38 eV above the valence-band top and 1.17 eV below the conduction-band bottom. (+1/0) isn't settled: at a charge of 0, a state that holds its electron may be missing. It isn't known whether the defect can turn negative.", "At a charge of +2, its 3 nearest Ge (at first 2.54 to 2.57 Å away) move by 0.4 to 0.7 Å outwards. At a charge of +1, with one unpaired electron and 63% of the atoms' spin on two Ge, its 3 nearest Ge (at first 2.54 to 2.57 Å away) move by up to 0.7 Å outwards and 0.2 Å inwards.", "Formation energy, not settled: 2.14 eV with the Fermi level in mid-gap (0.99 eV at the valence-band top and 2.87 eV or less at the conduction-band bottom), under the conditions of growth that favour the defect most, with a chemical potential, counted from the element at 0 K, of −0.48 eV for Se, in equilibrium with elemental Ge and solid GeS₂ from the Materials Project. These energies put the crystal 30 meV per atom above its competing phases of other formulas, so it is taken as level with them, which narrows the chemical potentials' range or fixes them.", "At a charge of +2 the defect can capture an electron from the conduction-band bottom, which frees 1.17 eV. Its luminescence isn't settled, since its levels aren't, so these numbers are only for information. The atoms then move, by 7.6 amu^½ Å in mass-weighted distance, and give 0.42 eV to phonons, so the emission peaks at 0.74 eV. Of that relaxation, 0.04 eV is the correction for the cell's size, mostly for the ions' polarisation beyond it. The motion and its forces are only those within the cell. By the forces that set off that motion, the phonons' mean energy is 11 meV, and so the Huang–Rhys factor is 39. That makes the band 0.16 eV wide at half its height in the cold, and 0.35 eV at 300 K. The two states' parabolas cross 0.33 eV up, which is the classical barrier to capture without light. Any error in HSE06's gap passes into these energies.", "At a charge of 0 at least one starting structure didn't settle, or rearranged the whole cell, and is left out.", "These further numbers aren't settled. A state at a charge of 0 isn't counted, since the whole cell rearranged. If it is counted, then by r²SCAN+rVV10's own states, at +2, +1 and 0, the metastable (+1/0) lies 0.33 eV above the valence-band top, and (+2/0) lies 0.35 eV above the valence-band top. The formation energy in mid-gap is then 1.70 eV, under the conditions of growth that favour the defect most."]}, "run_times": {"this_property": ["Our DFT code, r²SCAN single point, 2 runs (8 atoms): 7 s (60 k-points) and 12 s (200 k-points) on 4 vCPUs (AMD EPYC).", "Our DFT code, r²SCAN single point with band energies, 3 runs (8 atoms): from 6 s (60 k-points, bands at 24 k-points) to 16 s (60 k-points, bands at 110 k-points) on 4 vCPUs (AMD EPYC), summing to 33 s.", "Our DFT code, HSE06 single point with band energies (8 atoms, 96 k-points, bands at 4 k-points): 1.8 min on 16 vCPUs (AMD EPYC).", "Our DFT code, r²SCAN DFPT Γ-point phonons, permittivity and Born charges with their ground state (8 atoms, 120 k-points, 360-point k-mesh for the density and further k-points of its own for the field's response): 2.0 min on 16 vCPUs (AMD EPYC).", "pydefect, finite-size charge corrections, 7 runs: 2 to 3 s each on 4 vCPUs (Intel Xeon), summing to 15 s.", "Its runs, timed or not, include those on the perfect crystal, and any on an element, but not those behind its hull of competing phases."]}}